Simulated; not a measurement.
{"formula": "Nb2AuGa", "space_group": "P4/mmm", "property": "Bader charges", "method": {"name": "r²SCAN, with Bader's analysis of the density", "program": "our DFT code", "known_error": "In our tests on over 100 crystals, our DFT code's and VASP's mean charges of an element differed by 0.01 e in the median, and by about 0.3 e at most, in perchlorates, where our DFT code's match a calculation with all the electrons."}, "notes": ["A Bader charge is not an oxidation state: in a salt it's usually smaller, and in an alloy it also counts how the atoms share the space.", "Our own script averages the atoms' charges, and gives any maximum of the density on a bond between two like atoms of a non-metal or metalloid to those atoms.", "Electrons between the atoms, as in an electride, count as an atom's unless the density has a maximum there.", "The values leave out spin–orbit coupling."], "structure": {"cell": {"a": 3.959, "c": 4.303}, "sites": [["Nb", "2e", 0, 0.5, 0.5], ["Au", "1a", 0, 0, 0], ["Ga", "1c", 0.5, 0.5, 0]], "relaxed_in": "r²SCAN", "starting_structure": "a calculated one from the Alexandria database"}, "values": {"mean_charges_e": {"Nb": 0.8, "Au": -1.41, "Ga": -0.2}, "mean_basin_volumes_Å3": {"Nb": 15.2, "Au": 21.8, "Ga": 15.4}}, "ground_state": {"method": "r²SCAN", "program": "our DFT code", "energy_above_hull_meV_per_atom": 74, "magnetic_order": "none"}, "run_times": {"this_property": ["Our DFT code, r²SCAN single point with Bader charges (4 atoms, 3,136 k-points): 18 s on 4 vCPUs (AMD EPYC)."]}}